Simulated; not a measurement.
{"formula": "LiTbSe2", "space_group": "R-3m", "property": "electric field gradients and quadrupole couplings", "method": {"name": "r²SCAN", "program": "our DFT code", "known_error": "In our tests on 74 crystals, 83 quadrupole couplings of various elements lay typically 10% from the measured ones, and within 25% four times in five, though small ones can be far off."}, "notes": ["The gradients are for atoms at rest. Vzz is the tensor's principal value of largest size. A coupling is the size of eQVzz/h, for the isotope's tabulated quadrupole moment Q (Stone, IAEA, INDC(NDS)-0833, 2021).", "Any hyperfine field from the 4f moments of Tb is left out.", "The remaining notes are on the crystal's structure and ground state.", "Tb is calculated as trivalent, with its 4f electrons held in the core, so their moment and levels are left out. Its PAW file is pslibrary's, regenerated with an added f projector that was set by agreement with VASP.", "The gap in r²SCAN is typically 20 to 30% too narrow, by our tests."], "caution": "The crystal's structure or ground state is in some doubt; see the notes after the results.", "values": {"sites": {"Li": {"Vzz_1e21_V_per_m2": 0.016, "asymmetry": 0.0, "Vzz_axis": "along c", "isotope": "7Li", "quadrupole_coupling_size_MHz": 0.015, "highest_NQR_line_MHz": 0.008}, "Tb": {"Vzz_1e21_V_per_m2": null}, "Se": {"Vzz_1e21_V_per_m2": -0.37, "asymmetry": 0.0}}}, "structure": {"cell": {"a": 4.074, "c": 19.484}, "sites": [["Li", "3a", 0, 0, 0], ["Tb", "3b", 0, 0, 0.5], ["Se", "6c", 0, 0, 0.2507]], "relaxed_in": "r²SCAN", "starting_structure": "a calculated one from the Materials Project"}, "ground_state": {"method": "r²SCAN", "program": "our DFT code", "energy_above_hull_meV_per_atom": 0, "magnetic_order_without_4f_moments": "none"}, "notes_on_the_results": {"notes": ["In 10²¹ V/m², Vzz comes out as +0.92 (asymmetry 0.00) at Tb. That isn't given as a value, since the 4f electrons are frozen as a round shell, which leaves out their own gradient.", "The remaining notes are on the crystal's structure and ground state.", "Learned potentials relaxed some other structures of this formula and put them higher, and DFT didn't calculate them, so one may still be lower."]}, "run_times": {"this_property": ["Our DFT code, r²SCAN single point with electric field gradients (4 atoms, 500 k-points): 6 s on 4 vCPUs (AMD EPYC)."]}}